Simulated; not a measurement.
{"formula": "Y3PtAl3Sn2", "space_group": "P-62m", "property": "relaxed structure and formation energy", "method": {"name": "r²SCAN", "program": "dft", "known_error": "On alloys and other crystals with few anions or none in our tests, it missed measured formation enthalpies by 0.05 eV per atom and volumes by 1.5% on average. Its competing phases and elements may have used any of our builds. Put on one zero, their energies agreed within 0.13 meV per atom in nine of ten, but about one magnetic run in fifty ended in another state."}, "notes": ["A learned potential took the relaxation's first steps, and DFT finished it. No distortion of lower symmetry was looked for, except any that an order of spins or orbitals brings, so the crystal may be unstable against one.", "The values with spin–orbit coupling rest on a further run, with no atom moved. All the others leave it out.", "The hull is built from a list of measured and predicted phases of these elements, in the same method. Most of those were relaxed by a learned potential and then loosely by DFT, which in a few left the potential's cell as it was.", "In our tests the cohesive energies of 22 transition metals missed by 0.4 eV per atom on average, and a compound carries its elements' errors in proportion.", "The states at the Fermi level are averaged over about 0.1 eV.", "The formation energy is relative to hcp Y (ferromagnetic in r²SCAN, unlike the real metal; the moments lower that metal by about 40 meV per Y atom), fcc Pt, fcc Al and grey Sn.", "Our list of phases has no other structure of this formula, so none was compared.", "r²SCAN puts grey tin, the reference for Sn, about 0.1 eV per atom too far below white tin, the metal (against the real difference in Mehl et al., arXiv:2010.07168). So a metal's formation energy can be about 0.1 eV too high for each Sn atom, as our fit to measured intermetallics also finds, with a wide scatter. That changes its energy above the hull only where elemental Sn is a competing phase."], "values": {"formation_energy_eV_per_atom": -0.869, "energy_above_hull_meV_per_atom": 48, "cohesive_energy_eV_per_atom": 4.8, "band_gap_eV": 0.0, "states_at_fermi_level_per_eV_per_atom": 0.44, "unenhanced_sommerfeld_coefficient_mJ_per_K2_per_mol_of_atoms": 1.04, "density_g_per_cm3": 6.57, "volume_Å3_per_atom": 21.91, "magnetic_order": "none", "formation_energy_with_spin_orbit_eV_per_atom": -0.867, "band_gap_with_spin_orbit_eV": 0.0, "states_at_fermi_level_with_spin_orbit_per_eV_per_atom": 0.45, "dimensions_of_bonding": 3, "is_polar": false, "nearest_neighbours_Å": {"Pt–Al": 2.69, "Y–Pt": 2.9, "Al–Sn": 2.91}, "neighbours": {"Y": "1 Pt at 2.90 Å, 4 Sn at 3.10 Å and 6 Al (4 at 3.32 and 2 at 3.50 Å)", "Pt": "6 Al at 2.69 Å and 3 Y at 2.90 Å", "Al": "2 Pt at 2.69 Å, 2 Al at 2.77 Å, 2 Sn at 2.91 Å and 6 Y (4 at 3.32 and 2 at 3.50 Å)", "Sn": "3 Al at 2.91 Å and 6 Y at 3.10 Å"}, "shortest_distances_of_other_pairs_Å": {"Y–Y": 3.84}, "lowest_mixture_of_other_formulas": [{"formula": "Y4Pt9Al24", "space_group": "P-1", "share_of_atoms": 0.457, "formation_energy_eV_per_atom": -0.993, "structure_is_by_analogy": true}, {"formula": "Y5Sn4", "space_group": "Pnma", "share_of_atoms": 0.389, "formation_energy_eV_per_atom": -0.891, "structure_is_from": "the Materials Project"}, {"formula": "YSn", "space_group": "Cmcm", "share_of_atoms": 0.099, "formation_energy_eV_per_atom": -0.853, "structure_is_by_analogy": true}, {"formula": "YAl2", "space_group": "Fd-3m", "share_of_atoms": 0.056, "formation_energy_eV_per_atom": -0.581, "structure_is_from": "the Materials Project"}], "energy_above_that_mixture_meV_per_atom": 48}, "structure": {"cell": {"a": 7.249, "c": 4.333}, "sites": [["Y", "3f", 0.3995, 0, 0], ["Pt", "1a", 0, 0, 0], ["Al", "3g", 0.7791, 0, 0.5], ["Sn", "2d", "1/3", "2/3", 0.5]], "relaxed_in": "r²SCAN", "before_relaxation": {"source": "a calculated one from the Alexandria database", "space_group": "P-62m", "cell": {"a": 7.293, "c": 4.33}, "sites": [["Y", "3f", 0.399, 0, 0], ["Pt", "1a", 0, 0, 0], ["Al", "3g", 0.7783, 0, 0.5], ["Sn", "2d", "1/3", "2/3", 0.5]]}}, "notes_on_the_results": {"notes": ["No lower state came from starting with parallel spins. The first, coarse run had moments, which died in the relaxation."]}, "run_times": {"relaxation_and_ground_state": ["The learned potential PET-MAD, first guess at the structure, which DFT may not use (9 atoms): 13 s on 4 vCPUs (AMD EPYC).", "r²SCAN single point, 5 runs (9 atoms): from 10 s (200 k-points, light settings) to 20 s (200 k-points, spin-polarised, light settings) on 4 vCPUs (AMD EPYC), summing to 86 s.", "r²SCAN relaxation, 2 runs (9 atoms, 225 k-points, spin-polarised, 5 steps): 15 to 16 s each on 16 vCPUs (AMD EPYC).", "r²SCAN single point with band energies (9 atoms, 324 k-points, bands at 116 k-points): 12 s on 16 vCPUs (AMD EPYC).", "r²SCAN single point with density of states (9 atoms, 112 k-points, 896-point k-mesh for the density of states): 21 s on 4 vCPUs (AMD EPYC).", "r²SCAN+SOC single point with density of states (9 atoms, 112 k-points, 896-point k-mesh for the density of states): 20 s on 16 vCPUs (AMD EPYC).", "Together these used 25 vCPU-minutes."]}}